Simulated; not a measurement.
{"property": "how strain changes a point defect's energies", "host": "bcc Ta", "formula": "Ta", "defect": "Li on a site of Ta", "symbol": "Li_Ta", "method": "Plane-wave PAW DFT, in a supercell of 128 sites with 6×6×6 k-points, Methfessel–Paxton smearing of 0.2 eV and the defect's own symmetry, at 0 K and without vibrations, dispersion or spin–orbit coupling. It started on that site and was rattled and relaxed, and no other site was searched. PBEsol relaxed the atoms to 0.005 eV/Å without strain, and to 0.01 at each strain of the series. r²SCAN and RPBE each moved the atoms again, without strain. Each method has its own lattice and elastic constants, and its cutoff's middle is 390 eV in PBEsol, 450 eV in r²SCAN and 390 eV in RPBE. Each relaxed cell was searched for lower electronic states of that symmetry. A strained one starts from the unstrained structure and magnetic order, so another form may come lower under strain. Dipoles come from the stress less the perfect supercell's, averaged over the defect's own symmetry.", "known_error": "On about 4×4×4 k-points the main method (PBEsol, or RPBE in Fe, Co and Ni) missed 63 measured volumes of solutes and vacancies in elemental metals by just over 25% of their mean size on average, with every clear sign right, which narrowly fails a mark that was set beforehand. It was worst in iron and for both vacancies that were checked, whose contractions came out about twice the measured ones. No compound was checked. The series' departures from straight lines depend on the k-mesh, and are unsure.", "definitions": "Strain and stress are positive in tension. The conventional cell's a lies along x and its b in the plane of x and y, and tensors are listed as xx, yy, zz, yz, xz and xy. The elastic dipole is minus the formation energy's slope in the strain, with the atoms' chemical potentials fixed. The relaxation volume is that energy's slope in the pressure, where 1 Å³ is 6.24 meV/GPa. It's the crystal's change of volume at a fixed number of sites. An atom's listed neighbours are only its nearest, and may leave out bonds that are over about a tenth longer. Under biaxial strain the crystal is a film on the named plane with a free face, and under uniaxial stress a bar along the named direction with free sides, both by linear elasticity.", "notes": [], "host_crystal": {"space_group": "Im-3m", "a_b_c_Å": {"PBEsol": [3.281, 3.281, 3.281], "r²SCAN": [3.304, 3.304, 3.304], "RPBE": [3.339, 3.339, 3.339]}, "volume_per_atom_Å3": {"PBEsol": 17.65, "r²SCAN": 18.04, "RPBE": 18.61}, "bulk_modulus_GPa": {"PBEsol": 206, "r²SCAN": 201, "RPBE": 186}, "elastic_constants_in_PBEsol_GPa": {"C11": 286, "C12": 166, "C44": 77}}, "structure_in_PBEsol": {"point_group_within_0.04_Å": "m-3m", "in_words": "One Li has 8 Ta at 2.83 Å, and lies on a site of Ta, which in the perfect crystal has 8 neighbours at a mean 2.84 Å.", "nearest_atoms_Å": ["Li 0.00 0.00 0.00", "Ta 1.64 1.64 -1.64", "Ta -1.64 -1.64 1.64", "Ta -1.64 -1.64 -1.64", "Ta -1.64 1.64 -1.64", "Ta 1.64 1.64 1.64", "Ta 1.64 -1.64 -1.64", "Ta 1.64 -1.64 1.64", "Ta -1.64 1.64 1.64"]}, "Bader_charges_and_volumes_in_PBEsol": "Li +0.80 e and 3.2 Å³", "elastic_dipole_eV": {"PBEsol": [-3.8, -3.8, -3.8, 0.0, 0.0, 0.0], "r²SCAN": [-3.9, -3.9, -3.9, 0.0, 0.0, 0.0], "RPBE": [-3.4, -3.4, -3.4, 0.0, 0.0, 0.0]}, "relaxation_volume_Å3": {"PBEsol": -3.0, "r²SCAN": -3.1, "RPBE": -2.9}, "slopes_of_the_formation_energy": {"meV_per_%_of_biaxial_strain": {"(1 1 0)": {"PBEsol": 37, "r²SCAN": 38, "RPBE": 33}}, "meV_per_%_of_strain_under_uniaxial_stress": {"[1 0 0]": {"PBEsol": 10, "r²SCAN": 10, "RPBE": 8}}}, "agreement_of_the_methods": "Each of the defect's volumes and slopes has 3 methods. Of the 3 that aren't close to zero, they agree on every sign, and their range is a median 12% of the largest size.", "series_in_PBEsol": {"hydrostatic_pressure": {"volume_change_%": [-1.5, 0.0, 1.5], "pressure_GPa": [3.18, 0.0, -3.0], "defect": {"change_in_formation_energy_meV": [-64, 0, 50], "mean_distance_from_Li_to_its_8_nearest_Ta_Å": [2.811, 2.835, 2.864]}}, "biaxial_strain_on_(1 1 0)": {"strain_%": [-2.0, -1.0, 0.0, 1.0, 2.0], "stress_GPa": [-6.45, -3.11, 0.0, 2.81, 5.25], "volume_change_per_unit_strain": 0.96, "defect": {"change_in_formation_energy_meV": [-128, -50, 0, 23, 21], "mean_distance_from_Li_to_its_8_nearest_Ta_Å": [2.802, 2.818, 2.835, 2.851, 2.865]}}, "uniaxial_stress_along_[1 0 0]": {"strain_%": [-1.0, 0.0, 1.0], "stress_GPa": [-1.66, 0.0, 1.61], "volume_change_per_unit_strain": 0.26, "defect": {"change_in_formation_energy_meV": [-15, 0, 5], "mean_distance_from_Li_to_its_8_nearest_Ta_Å": [2.83, 2.835, 2.839]}}}, "run_times": ["PBEsol relaxation, in the DFT code (128 atoms): 103 s on 32 vCPUs (Intel Xeon).", "PBEsol relaxation and search for lower states of the perfect supercell, in the DFT code (128 atoms): 123 s on 32 vCPUs (AMD EPYC).", "PBEsol relaxation and search for lower states, in the DFT code (128 atoms): 1,407 s on 32 vCPUs (Intel Xeon).", "PBEsol relaxations and searches for lower states under strain of the perfect supercell, in the DFT code, 3 runs (128 atoms): 315 to 1,614 s each on 32 vCPUs (AMD EPYC).", "PBEsol relaxations and searches for lower states under strain, in the DFT code, 3 runs (128 atoms): 1,635 to 3,516 s each on 32 vCPUs (AMD EPYC, Intel Xeon).", "r²SCAN relaxation and search for lower states of the perfect supercell, in the DFT code (128 atoms): 304 s on 32 vCPUs (AMD EPYC).", "r²SCAN relaxation and search for lower states, in the DFT code (128 atoms): 1,917 s on 32 vCPUs (Intel Xeon).", "RPBE relaxation and search for lower states of the perfect supercell, in the DFT code (128 atoms): 116 s on 32 vCPUs (AMD EPYC).", "RPBE relaxation and search for lower states, in the DFT code (128 atoms): 556 s on 32 vCPUs (AMD EPYC)."]}